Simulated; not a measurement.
{"formula": "C6H8Cl2N4S2", "space_group": "P2_1/c", "property": "band gap under pressure", "method": {"name": "r²SCAN+rVV10, from cells of slightly less and more volume with the shape and atoms relaxed, at 0 K", "program": "dft", "known_error": "In our tests of r²SCAN on nine mostly stiff crystals without moments, the gap's dE/d ln V was on average 1.0 eV from the measured one and its dE/dP 7 meV per GPa, though a soft crystal's error per GPa can be many times that."}, "notes": ["Its molecules, chains or layers are only weakly bound to one another, so the modulus, and any slope per GPa, is rough.", "The remaining notes are on the crystal's structure and ground state.", "In a crystal of molecules, the gap in r²SCAN+rVV10 was typically 35 to 45% narrower than by G₀W₀ in our tests."], "values": {"gap_slope_with_pressure_meV_per_GPa": -81.7, "gap_slope_with_log_volume_eV": 1.33, "least_direct_gap_slope_with_log_volume_eV": 1.57, "hydrostatic_bulk_modulus_GPa": 16.3}, "structure": {"cell": {"a": 4.739, "b": 9.107, "c": 11.778, "beta": 99.59}, "sites": [["C", "4e", 0.0285, 0.2062, 0.1048], ["C", "4e", 0.0424, 0.0753, 0.51], ["C", "4e", 0.2296, 0.1544, 0.4591], ["H", "4e", 0.0446, 0.0125, 0.1882], ["H", "4e", 0.1997, 0.6447, 0.2734], ["H", "4e", 0.2137, 0.6204, 0.8573], ["H", "4e", 0.3476, 0.1216, 0.3924], ["N", "4e", 0.0526, 0.6127, 0.3221], ["N", "4e", 0.0729, 0.6568, 0.9097], ["S", "4e", 0.2665, 0.1682, 0.0122], ["Cl", "4e", 0.4245, 0.6325, 0.7148]], "relaxed_in": "r²SCAN+rVV10", "starting_structure": "a measured one from the Crystallography Open Database"}, "ground_state": {"method": "r²SCAN+rVV10", "program": "dft", "energy_above_hull_meV_per_atom": 169, "band_gap_eV": 2.77, "magnetic_order": "none"}, "notes_on_the_results": {"notes": ["With 2% less and more volume (steps of 0.02 in ln V), and the shape and atoms relaxed, the pressure changes by +0.35 and −0.30 GPa, which is a bulk modulus of 16.3 GPa. Each 1% of volume changes a by 0.20%, b by 0.24% and c by 0.48%, and the angles too.", "The r²SCAN+rVV10 gap changes by −27 meV when squeezed and by +26 meV when stretched, so dE/d ln V is 1.33 eV and dE/dP is −81.7 meV per GPa.", "The least direct gap changes by −32 meV when squeezed and by +31 meV when stretched, so its dE/d ln V is 1.57 eV and its dE/dP is −96.5 meV per GPa.", "The remaining notes are on the crystal's structure and ground state.", "Its volume ends 5% smaller than in the measured structure from which it began. The calculation leaves out thermal and zero-point expansion."]}, "run_times": {"this_property": ["r²SCAN+rVV10 relaxation in a fixed cell, 9 runs (44 atoms, 84 k-points): from 17 s (5 steps) to 1.9 min (9 steps) on 16 vCPUs, summing to 8.4 min.", "r²SCAN+rVV10 single point with band energies, 3 runs (44 atoms, 20 k-points, bands at 30 k-points): 7 to 23 s each on 16 vCPUs, summing to 42 s.", "Together these used 2.4 vCPU-hours."]}}